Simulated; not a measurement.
{"formula": "Sr4BiI5", "space_group": "C2/m", "property": "point defect", "of": {"defect": "Bi on I's site", "site": ["I", "2c", 0, 0, 0.5]}, "method": {"name": "HSE06 supercell at one k-point, with the atoms held where r²SCAN+rVV10 left them after a search in PBEsol, and corrected for its size", "program": "VASP 6.6.1, with our DFT code for the band gap and the permittivities, and pydefect 0.10.1 for the correction"}, "notes": ["Charges from +2 to −2 were calculated, in a supercell of 50 atoms whose images lie 12.5 Å apart. There, at one mean-value k-point, away from Γ, VASP relaxed 22 defect structures with PBEsol, and then, with r²SCAN+rVV10, the best at each charge that the defect held. A relaxation stops, often at its first step in the second functional, once it is predicted to gain under 4 meV more in the first or 8 meV in the second, and that gain is counted. One that runs out of steps may have up to 50 meV left. The size correction (after Kumagai and Oba) uses a static permittivity of 6.2 to 8.0 by axis. Of three sites it is on the one that is lowest at a charge of −2, by 0.04 and 0.43 eV in PBEsol. Its other charges were started only there, and on another site its levels may differ.", "Each charge's spin was chosen at a k-point that splits degenerate levels, and in PBEsol unless another came close there, so a higher one may be the true one. Only the nearest neighbours are listed, so longer bonds may be left out.", "The remaining notes are on the crystal's structure and ground state.", "Without spin–orbit coupling, the gap in r²SCAN+rVV10 of a compound of Pb, Bi or Po can be far wider than the real one, as it is in PbTe and Bi₂Te₃.", "With spin–orbit coupling a gap in r²SCAN+rVV10 is usually too narrow, so it needn't be nearer the real one than the gap without."], "caution": "Some of these results are doubtful; see the notes after them.", "values": {"host_band_gap_eV": 1.99, "stable_charges": [1, 0, -1, -2], "transition_levels": [{"charges": "+1/0", "above_valence_band_eV": 0.17, "below_conduction_band_eV": 1.81}, {"charges": "0/-1", "above_valence_band_eV": 0.56, "below_conduction_band_eV": 1.43}, {"charges": "-1/-2", "above_valence_band_eV": 1.68, "below_conduction_band_eV": 0.31}]}, "structure": {"cell": {"a": 20.584, "b": 4.78, "c": 9.294, "beta": 106.03}, "sites": [["Sr", "4i", 0.1651, 0, 0.1063], ["Sr", "4i", 0.4955, 0, 0.7559], ["Bi", "2a", 0, 0, 0], ["I", "2c", 0, 0, 0.5], ["I", "4i", 0.3322, 0, 0.1509], ["I", "4i", 0.3278, 0, 0.6485]], "relaxed_in": "r²SCAN+rVV10", "starting_structure": "a calculated one from the Open Quantum Materials Database"}, "ground_state": {"method": "r²SCAN+rVV10", "program": "our DFT code", "energy_above_hull_meV_per_atom": 7, "magnetic_order": "none"}, "repeats": [{"of": "the study of a defect in HSE06", "report": ["Our DFT code repeated one HSE06 run for each charge that counts, on the structure that was picked from VASP's runs, with its own PAW files. Counting from the valence-band top, it has (+1/0) at 0.18 eV (0.17 eV); (0/−1) at 0.57 eV (0.56 eV); (−1/−2) at 1.69 eV (1.68 eV). VASP's values are in brackets. The gap, the step from the supercell's k-point to the true valence-band top and the permittivity weren't repeated. Our DFT code's orbitals weren't examined, so VASP's runs decide which states count."], "run_times": {"this_calculation": ["Our DFT code, HSE06 single point, 5 runs (50 atoms, 1 k-point): from 3.1 min (charged cell) to 6.5 min (spin-polarised) on 16 vCPUs, summing to 22 min.", "pydefect, finite-size charge corrections, 3 runs: 2 s each on 4 vCPUs (Intel Xeon), summing to 6 s.", "Our DFT code, r²SCAN+rVV10 single point with band energies (10 atoms, 48 k-points, bands at 26 k-points): 10 s on 16 vCPUs (Intel Xeon).", "Together these used 5.9 vCPU-hours."]}}], "notes_on_the_results": {"notes": ["VASP then ran HSE06 on four of the defect's structures and on the perfect cell, with the atoms held. Those are the states that were stable in r²SCAN or might become so, and the hybrid hasn't tested any other charge. The valence-band top is the perfect cell's highest level, moved by r²SCAN's step from its k-point to the true top, and the gap of 2.0 eV is HSE06's by our DFT code. These values leave out spin–orbit coupling, which narrows the ground state's gap by 0.28 eV.", "As the Fermi level rises through the gap, the defect's charge goes from +1 to 0, then −1, then −2. (+1/0) lies 0.17 eV above the valence-band top and 1.81 eV below the conduction-band bottom. (0/−1) lies 0.56 eV above the valence-band top and 1.43 eV below the conduction-band bottom. (−1/−2) lies 1.68 eV above the valence-band top and 0.31 eV below the conduction-band bottom.", "Counting from the valence-band top, the study from r²SCAN+rVV10's energies, in the same gap, has (+1/0) at 0.06 eV; (0/−1) at 0.61 eV; (−1/−2) at 1.62 eV.", "At a charge of −2, it has 4 Sr at 3.19 to 3.22 Å, where I had 4 Sr at 3.39 Å. At a charge of −1, with one unpaired electron and 93% of the atoms' spin on one Bi, it has 4 Sr at 3.32 Å, where I had 4 Sr at 3.39 Å. At a charge of 0, with two unpaired electrons and 76% of the atoms' spin on one Bi, it has 4 Sr at 3.42 Å, where I had 4 Sr at 3.39 Å. At a charge of +1, with one unpaired electron and 90% of the atoms' spin on one Bi, it has 1 Bi at 3.13 Å and 4 Sr at 3.32 to 3.79 Å, where I had 4 Sr at 3.39 Å, and lies 0.7 Å off the site, and one Bi atom has moved 0.8 Å towards the defect's site.", "At a charge of +2 at least one starting structure didn't settle, or rearranged the whole cell, and is left out."], "on_the_method": {"known_error": "This sort of defect wasn't checked systematically, but donors' levels deeper than 0.1 eV were 0.3 eV from measured ones on average, and anion vacancies' 0.5 eV."}}, "run_times": {"this_property": ["Our DFT code, r²SCAN single point, 2 runs (10 atoms): 7 s (24 k-points) and 32 s (96 k-points) on 4 vCPUs.", "Our DFT code, r²SCAN single point with band energies (10 atoms, 24 k-points, bands at 74 k-points): 14 s on 16 vCPUs (Intel Xeon).", "Our DFT code, r²SCAN single point with band energies, 2 runs (10 atoms): 13 s (48 k-points, bands at 4 k-points) and 30 s (24 k-points, bands at 37 k-points) on 4 vCPUs (Intel Xeon).", "Our DFT code, HSE06 single point with band energies (10 atoms, 30 k-points, bands at 2 k-points): 2.5 min on 16 vCPUs (Intel Xeon).", "Our DFT code, r²SCAN DFPT Γ-point phonons, permittivity and Born charges with their ground state (10 atoms, 36 k-points, further k-points of its own for the field's response): 2.2 min on 16 vCPUs (Intel Xeon).", "pydefect, finite-size charge corrections, 25 runs: 2 to 3 s each on 4 vCPUs, summing to 56 s.", "Its runs, timed or not, include those on the perfect crystal, and the semilocal search for the defect's structures."]}}